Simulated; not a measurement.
{"material": "amorphous Ge₄₃Te₃₃Se₂₄", "family": "selector and phase-change alloys", "design": {"base": "Ge", "second": "Te", "second_percent": 33, "third": "Se", "third_percent": 24, "fourth": null, "fourth_percent": 0}, "nominal_atomic_percent": {"Ge": 43.0, "Se": 24.0, "Te": 33.0}, "method": "One cell of this glass, which learned potentials quenched from the melt and DFT then relaxed. One cell's values scatter about the glass's. The melts were cooled under a load, which was chosen to bring six trial glasses near their measured densities. So fast a quench leaves more disorder than a real glass has, and the composition may really crystallise or unmix. VASP then calculated the cells in r²SCAN+rVV10 at one k-point, without spin. A cell counts as relaxed if no force is over 0.15 eV/Å. A learned potential proposes how the ions follow a strain or a field, and directions in which it slides are pinned. That can leave one cell's modulus a fifth too high. The moduli are Voigt's averages, an upper bound. Neighbours are counted within 0.4 Å of the sum of their covalent radii but not across four-membered rings, and their means are over the atoms. The mean bond length averages each kind of bond's median. The formation energy is from the elements' crystals and molecules, whose runs had their own cutoff and k-meshes, with no correction. The electrons' responses are plain r²SCAN's. The spectrum is of independent electrons on a finer mesh, with the empty bands raised by HSE06's shift. Tauc's line is fitted where α is 100,000 to 400,000 per cm. The index is at 1550 nm, from that spectrum alone. The index leaves out the defects' absorption, below the Tauc gap or under 0.25 eV in r²SCAN. A nearly gapless cell's index can be a fifth from the others'.", "check_against_measurements": {"summary": "Against measurements on chalcogenide films and glasses, this method's mean error, and its root-mean-square error in a change, were: density 3% low and 4% (32 cases, and 1 with no value); Young's modulus 14% low and 20% (32 cases); index 7% high and 11% (18 cases); dielectric constant κ 4% high and 24% (8 cases, and 2 with no value); Tauc gap 22% low and 29% (27 cases). Over amorphous materials of all sorts, they were 1% high and 2% for 50 bond lengths, and 1% high and 13% for 53 coordination numbers. Between like materials the Tauc gap did no better than predicting no change. There were too few cases to judge dielectric constant κ. No formation energy or thermal conductivity was compared.", "properties": {"density": {"bar": "met", "least_change_taken_as_resolved": "10%"}, "Young's modulus": {"bar": "missed, with an error in a change of 20%, against a bar of 13% and 44% for predicting no change", "least_change_taken_as_resolved": "22%"}, "refractive index": {"bar": "missed, with an error in a change of 11%, against a bar of 3.5% and 22% for predicting no change", "least_change_taken_as_resolved": "13%"}, "mean bond length": {"bar": "missed, with an error in a change of 2.7% among films, against a bar of 2% and 22% for predicting no change", "least_change_taken_as_resolved": "4%"}, "mean coordination number": {"bar": "missed, with an error in a change of 13% (15% among films), against a bar of 10% and 69% for predicting no change", "least_change_taken_as_resolved": "17%"}}, "failed": {"Tauc gap, between like materials": "an error in a change of 29%, against a bar of 9% and 24% for predicting no change"}}, "atoms_in_the_cell": {"Ge": 43, "Se": 24, "Te": 33}, "density_g_per_cm3": 5.188, "youngs_modulus_gpa": 29.204, "mean_coordination": 2.78, "mean_bond_length_angstrom": 2.603, "formation_energy_ev_per_atom": -0.04, "bulk_modulus_gpa": 22.496, "shear_modulus_gpa": 11.376, "failures": [], "structure_from_the_learned_potential": {"cubic_cell_side_angstrom": 14.348, "positions_angstrom": {"Ge": [[1.114, 13.969, 10.52], [13.304, 2.641, 5.549], [9.228, 5.128, 1.151], [2.679, 4.585, 6.185], [9.407, 9.058, 13.337], [13.094, 7.176, 11.259], [2.017, 0.321, 7.049], [13.6, 2.578, 3.072], [1.259, 8.922, 8.096], [6.341, 12.485, 11.622], [6.452, 3.498, 2.554], [2.619, 13.304, 4.167], [3.634, 7.783, 0.981], [0.117, 10.784, 11.175], [6.936, 6.704, 12.054], [8.169, 12.96, 9.976], [14.217, 3.933, 14.18], [9.684, 0.573, 9.99], [0.497, 3.412, 8.946], [2.931, 4.281, 0.097], [6.972, 7.948, 3.606], [11.854, 9.808, 8.82], [6.189, 8.645, 7.636], [9.749, 1.746, 3.7], [5.824, 0.356, 3.501], [9.569, 8.567, 5.901], [8.177, 5.361, 5.666], [1.876, 5.243, 10.031], [0.844, 6.568, 2.63], [12.357, 2.298, 11.575], [4.02, 10.912, 9.689], [6.391, 2.427, 13.029], [4.165, 4.782, 11.03], [8.836, 2.931, 10.247], [12.084, 12.078, 2.396], [11.012, 5.903, 12.178], [4.04, 11.478, 1.588], [1.086, 10.025, 3.59], [11.815, 0.931, 2.737], [9.375, 11.962, 7.015], [8.209, 0.797, 7.023], [6.146, 11.09, 13.724], [9.124, 12.778, 0.975]], "Se": [[9.984, 11.022, 2.538], [9.367, 7.186, 3.959], [12.546, 13.573, 4.232], [0.939, 6.395, 11.921], [4.431, 5.885, 13.17], [7.563, 0.444, 12.849], [6.897, 13.343, 7.924], [4.813, 13.013, 5.005], [11.831, 3.168, 13.724], [1.141, 7.852, 0.658], [6.258, 12.352, 1.479], [11.619, 0.061, 11.263], [3.759, 10.57, 13.773], [2.013, 1.137, 4.7], [0.527, 7.924, 4.611], [1.079, 11.747, 5.224], [4.705, 2.445, 11.344], [8.468, 2.393, 1.795], [2.45, 13.187, 1.809], [6.004, 10.088, 10.635], [9.35, 11.0, 9.29], [12.879, 9.394, 12.228], [6.827, 5.776, 1.903], [10.438, 0.21, 7.702]], "Te": [[5.61, 2.793, 4.83], [8.337, 14.066, 4.592], [9.375, 6.717, 7.675], [10.708, 3.399, 5.464], [4.802, 2.358, 0.821], [11.624, 10.149, 6.096], [2.883, 6.666, 8.05], [7.117, 8.759, 0.169], [10.954, 7.475, 0.32], [3.691, 9.518, 3.291], [0.933, 1.857, 1.281], [9.707, 11.597, 12.936], [14.296, 4.887, 6.318], [7.495, 10.134, 5.692], [9.334, 7.862, 11.011], [6.174, 5.708, 9.64], [3.189, 5.419, 2.613], [11.722, 13.967, 0.52], [7.411, 3.131, 7.967], [13.269, 7.395, 8.67], [0.656, 2.216, 11.586], [2.225, 9.244, 10.724], [3.996, 10.304, 7.187], [0.53, 12.74, 12.77], [13.851, 11.706, 8.827], [3.99, 13.436, 10.369], [13.726, 0.821, 7.379], [13.864, 10.345, 1.542], [11.341, 3.914, 9.754], [2.996, 2.654, 8.155], [5.719, 6.673, 5.687], [12.998, 5.061, 2.305], [8.29, 4.418, 12.967]]}}, "structure_relaxed_by_dft": {"cubic_cell_side_angstrom": 14.349, "positions_angstrom": {"Ge": [[1.105, 13.874, 10.606], [13.231, 2.687, 5.594], [9.269, 5.22, 1.31], [2.6, 4.561, 6.176], [9.406, 9.183, 13.298], [13.106, 7.118, 11.293], [1.89, 0.274, 7.028], [13.625, 2.574, 3.131], [1.45, 8.942, 8.072], [6.51, 13.016, 11.862], [6.428, 3.475, 2.531], [2.652, 13.247, 4.13], [3.638, 7.742, 0.92], [0.134, 10.704, 11.225], [7.088, 6.596, 12.195], [8.058, 13.06, 9.904], [14.127, 4.002, 14.284], [9.569, 0.668, 9.899], [0.408, 3.37, 8.97], [2.945, 4.221, 0.107], [6.932, 8.11, 3.648], [11.883, 9.794, 8.903], [6.257, 8.623, 7.528], [9.749, 1.734, 3.651], [5.798, 0.192, 3.296], [9.6, 8.653, 5.871], [8.122, 5.361, 5.645], [1.891, 5.162, 10.036], [0.868, 6.521, 2.66], [12.313, 2.27, 11.601], [4.089, 10.87, 9.856], [6.336, 2.628, 12.973], [4.179, 4.728, 11.047], [8.755, 3.05, 10.215], [12.117, 12.037, 2.422], [10.928, 6.067, 12.276], [4.266, 11.479, 1.493], [1.188, 9.983, 3.561], [11.852, 0.926, 2.745], [9.417, 12.074, 7.021], [8.029, 0.885, 6.864], [5.963, 10.751, 12.893], [9.118, 12.667, 1.134]], "Se": [[10.068, 10.838, 2.537], [9.329, 7.268, 3.932], [12.502, 13.532, 4.261], [0.934, 6.347, 11.949], [4.536, 5.796, 13.183], [7.505, 0.473, 13.05], [6.787, 13.372, 7.864], [4.826, 12.998, 5.007], [11.825, 3.042, 13.809], [1.128, 7.777, 0.665], [6.396, 12.434, 1.525], [11.494, 0.073, 11.179], [3.681, 10.594, 13.69], [1.918, 1.053, 4.662], [0.634, 7.892, 4.632], [1.141, 11.677, 5.219], [4.581, 2.36, 11.323], [8.526, 2.492, 1.739], [2.545, 13.088, 1.767], [5.978, 9.691, 10.719], [9.375, 11.155, 9.331], [12.873, 9.319, 12.287], [6.767, 5.753, 1.894], [10.293, 0.25, 7.584]], "Te": [[5.595, 2.813, 4.802], [8.305, 14.025, 4.438], [9.362, 6.773, 7.624], [10.636, 3.48, 5.382], [4.786, 2.286, 0.803], [11.693, 10.211, 6.183], [2.98, 6.607, 8.056], [7.097, 8.98, 0.117], [10.948, 7.612, 0.319], [3.8, 9.492, 3.194], [0.999, 1.96, 1.342], [9.78, 11.708, 12.97], [14.223, 4.946, 6.321], [7.451, 10.188, 5.58], [9.346, 7.903, 10.988], [6.291, 5.692, 9.721], [3.259, 5.421, 2.603], [11.751, 13.929, 0.546], [7.262, 3.295, 7.931], [13.26, 7.398, 8.731], [0.629, 2.117, 11.577], [2.252, 9.155, 10.756], [4.02, 10.378, 7.317], [0.469, 12.658, 12.856], [13.881, 11.696, 8.889], [4.126, 13.422, 10.604], [13.615, 0.815, 7.384], [13.865, 10.262, 1.583], [11.351, 3.972, 9.827], [2.89, 2.6, 8.125], [5.651, 6.683, 5.636], [12.955, 5.069, 2.342], [8.72, 4.445, 13.039]]}}, "run_times": ["melt and quench on a learned NEP in LAMMPS, and an anneal on PET-MAD-S 1.6, 6 runs (100 atoms): 943 to 1,061 s each on 4 vCPUs (AMD EPYC).", "r²SCAN+rVV10 relaxation in VASP, 6 runs (100 atoms): 736 to 1,745 s each on 16 vCPUs (AMD EPYC, Intel Xeon).", "r²SCAN response to a field in VASP, 2 runs (100 atoms): 1,651 to 2,899 s each on 16 vCPUs (AMD EPYC).", "r²SCAN+rVV10 force constants in VASP, 2 runs (100 atoms): 576 to 653 s each on 16 vCPUs (AMD EPYC, Intel Xeon).", "r²SCAN+rVV10 elastic constants in VASP, 6 runs (100 atoms): 733 to 986 s each on 16 vCPUs (AMD EPYC, Intel Xeon).", "HSE06 levels in VASP, 4 runs (100 atoms): 158 to 275 s each on 16 vCPUs (AMD EPYC, Intel Xeon).", "r²SCAN optical spectrum in VASP, 4 runs (100 atoms): 561 to 735 s each on 16 vCPUs (AMD EPYC).", "r²SCAN response to a field in VASP, with no result, 2 runs: 56 to 133 s each on 16 vCPUs (AMD EPYC, Intel Xeon)."]}